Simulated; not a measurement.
{"formula": "Lu2Ni2In", "space_group": "P4/mbm", "property": "Bader charges", "method": {"name": "r²SCAN, with Bader's analysis of the density", "program": "our DFT code", "known_error": "In our tests on over 100 crystals, our DFT code's and VASP's mean charges of an element differed by 0.01 e in the median, and by about 0.3 e at most, in perchlorates, where our DFT code's match a calculation with all the electrons."}, "notes": ["A Bader charge is not an oxidation state: in a salt it's usually smaller, and in an alloy it also counts how the atoms share the space.", "Our own script averages the atoms' charges, and gives any maximum of the density on a bond between two like atoms of a non-metal or metalloid to those atoms.", "Electrons between the atoms, as in an electride, count as an atom's unless the density has a maximum there.", "The remaining notes are on the crystal's structure and ground state.", "A real form can lie above another if it is made at high pressure or temperature. DFT can also misrank two forms, as r²SCAN puts rutile above anatase, and hcp Co above bcc."], "values": {"mean_charges_e": {"Lu": 1.5, "Ni": -1.17, "In": -0.66}, "mean_basin_volumes_Å3": {"Lu": 14.9, "Ni": 18.9, "In": 25.3}}, "structure": {"cell": {"a": 7.257, "c": 3.525}, "sites": [["Lu", "4g", 0.1744, 0.6744, 0], ["Ni", "4h", 0.3804, 0.8804, 0.5], ["In", "2b", 0, 0, 0.5]], "relaxed_in": "r²SCAN", "starting_structure": "a calculated one from the Materials Project"}, "ground_state": {"method": "r²SCAN", "program": "our DFT code", "energy_above_hull_meV_per_atom": 28, "magnetic_order": "none"}, "notes_on_the_results": {"notes": ["The remaining notes are on the crystal's structure and ground state.", "The crystal lies 28 meV per atom above another structure of this formula, one from the Materials Project in space group Cmmm."]}, "run_times": {"this_property": ["Our DFT code, r²SCAN single point with Bader charges (10 atoms, 450 k-points): 73 s on 4 vCPUs (Intel Xeon)."]}}